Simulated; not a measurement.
{"formula": "NaTl3MnCl6", "space_group": "R-3c", "property": "altermagnetism and spin splitting", "method": {"name": "r²SCAN+U+rVV10 (U = 1.7 eV on Mn)", "program": "dft", "known_error": "Its classing of a given order agreed with a second analysis for all 137 antiferromagnets in our tests, and r²SCAN overstated the largest splitting by 40% in the one metal that we set against photoemission (Yang et al., arXiv:2405.12575)."}, "notes": ["These values belong to the calculated collinear order, which may well not be the real one, and another order would have others.", "The remaining notes are on the crystal's structure and ground state.", "In our tests on five chlorides and bromides, the gap in r²SCAN with a U was up to 1.5 eV too narrow.", "With spin–orbit coupling a gap in r²SCAN+U+rVV10 is usually too narrow, so it needn't be nearer the real one than the gap without.", "r²SCAN+U+rVV10 can choose the wrong magnetic order, or give one to a crystal that really has none."], "caution": "Some of these results are doubtful; see the notes after them.", "structure": {"cell": {"a": 12.15, "c": 13.822}, "sites": [["Na", "6a", 0, 0, 0.25], ["Tl", "18e", 0.3778, 0, 0.25], ["Mn", "6b", 0, 0, 0], ["Cl", "36f", 0.0278, 0.1797, 0.389]], "relaxed_in": "r²SCAN+U+rVV10 (U = 1.7 eV on Mn)", "starting_structure": "a guess, made by putting other elements into another crystal's structure, and relaxing or resizing it with learned potentials"}, "values": {"is_altermagnet": true, "largest_spin_moment_within_a_sphere_μB": 4.49, "wave_type": "g", "mean_splitting_in_the_top_1_eV_of_filled_states_eV": 0.017, "mean_splitting_in_the_bottom_1_eV_of_empty_states_eV": 0.019, "largest_splitting_in_those_filled_states_eV": 0.142, "is_clearly_below_other_sorts_of_order": false, "best_other_order_less_best_altermagnet_meV_per_magnetic_atom": -0.1}, "ground_state": {"method": "r²SCAN+U+rVV10", "program": "dft", "energy_above_hull_meV_per_atom": 6, "magnetic_order": "antiferromagnetic", "kind_of_order_is_decided_in_this_method": false}, "notes_on_the_results": {"notes": ["In the calculated order, spins are opposed in all of the Mn–Mn pairs at 6.91 Å and in all at 7.38 Å. The real crystal's pattern can be another.", "It is an altermagnet, of g-wave type. No translation or inversion takes one spin's atoms to the other's, but a twofold rotation does. So the two spins' bands are split, with a sign that changes across four surfaces through Γ. Of the orders that were searched, the best that isn't an altermagnet lies within 0.5 meV per Mn of it, which is too close to rank. That compares the best order of each sort on the structure and k-points of the search's rougher runs, and so leaves out what each gains by relaxing. An order that alternates from cell to cell is no altermagnet. For each of the 3 distinct ways to double the cell, the one that is most like this order was also run, with no atom moved from this order's own relaxed structure. The lowest of those, which alternates across the (021) planes, lies within 0.5 meV per Mn of it, which is too close to rank. The energy that is given for the best other order counts the lowest of the doubled cells too.", "The splittings leave out spin–orbit coupling, and are between each band and the same band of the other spin at its k-point. A mean splitting is over a mesh of 251 k-points that is skewed to keep off the planes where symmetry allows no splitting. The largest splitting found in the top 1 eV of the filled states is 0.14 eV, between −0.75 and −0.61 eV from the valence top, at a point near k = (0.19, 0.17, 0.59). Bands are paired in order of energy, which understates a splitting where they cross. Here k is in the reciprocal axes of the conventional cell.", "The remaining notes are on the crystal's structure and ground state.", "The magnetic order is undecided, since the lowest states are too close to rank with confidence.", "The gap depends on the order: in r²SCAN+U+rVV10 and on the same k-points, another state, with a net moment of 5.0 μB per formula unit, has a gap that is 0.09 eV narrower."]}, "run_times": {"this_property": ["r²SCAN+U+rVV10 single point with band energies (22 atoms, 80 k-points, bands at 125 k-points, spin-polarised): 2.8 min on 16 vCPUs (Intel Xeon).", "r²SCAN+U+rVV10 single point, 4 runs (spin-polarised): from 22 s (22 atoms, 4×4×4 k-mesh) to 40 s (44 atoms, 32 k-points) on 16 vCPUs (Intel Xeon), summing to 2.0 min.", "Together these used 77 vCPU-minutes."]}}